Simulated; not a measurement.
{"formula": "MgNb2O6", "space_group": "Pbcn", "property": "phonon spectrum", "method": {"name": "harmonic phonons by finite displacements in r²SCAN", "program": "The DFT code for the forces and phonopy 4.13 for the interpolation, with our own scripts for the force constants and sums", "known_error": "In our tests of r²SCAN on insulators without moments, the highest optical frequency at Γ, without any longitudinal shift, was typically 1.3% from the measured one (91 crystals) and the entropy at 298 K 1.2% (62), with nine in ten within about 6 and 4%, but one soft polar mode was 30% too low."}, "notes": ["The force constants are from frozen waves at 12 distinct wavevectors, on a superlattice that is at least 11 Å across.", "The LO–TO splitting is from Born charges and ε∞ found by perturbation theory with r²SCAN.", "The sums over the modes are given whether or not the crystal survives to each temperature, and leave out anharmonicity and thermal expansion.", "An instability between the calculated wavevectors could be missed, as could a weak one to a uniform strain.", "The Debye temperature is that of a Debye spectrum with the same mean frequency, and can lie far from the usual one, which rests on the sound waves.", "The dispersion's lines are in the reciprocal axes of the conventional cell, and run from Γ up to the wave that doubles the primitive cell. A point with * is interpolated, which is least sure for the lowest branches, and can make a real mode imaginary. At ζ = 0 the longitudinal modes have their shift for that direction. Only the lowest and the highest modes are listed, and … stands for the rest.", "Wavevectors q are in the reciprocal axes of the conventional cell.", "The remaining notes are on the crystal's structure and ground state.", "In a wide-gap oxide of Ti, V, Nb, Ta, Mo or W, the gap in r²SCAN is typically 0 to 15% below the measured edge of absorption, by our tests."], "values": {"has_imaginary_modes": false, "highest_frequency_cm-1": 911, "optical_frequencies_at_gamma_cm-1": [75, 82, 94, 119, 126, 136, 145, 148, 151, 166, 166, 189, 190, 200, 204, 204, 206, 218, 219, 220, 221, 223, 228, 229, 230, 237, 238, 242, 248, 258, 259, 264, 264, 267, 268, 269, 278, 280, 282, 286, 297, 297, 300, 305, 309, 316, 316, 319, 325, 330, 339, 341, 347, 348, 355, 357, 363, 385, 394, 397, 400, 402, 408, 410, 411, 416, 433, 439, 444, 449, 453, 454, 455, 462, 463, 484, 492, 493, 501, 508, 525, 526, 536, 564, 568, 582, 607, 623, 628, 643, 656, 681, 692, 713, 713, 725, 811, 820, 827, 842, 843, 848, 879, 904, 907], "frequencies_at_zone_boundary_cm-1": {"q = (1/2, 0, 0)": [43, 43, 50, 50, 79, 79, 118, 118, 138, 138, 150, 150, 166, 166, 193, 193, 205, 205, 207, 207, 210, 210, 219, 219, 228, 228, 232, 232, 244, 244, 251, 251, 251, 251, 267, 267, 269, 269, 273, 273, 287, 287, 294, 294, 297, 297, 306, 306, 312, 312, 325, 325, 334, 334, 349, 349, 353, 353, 375, 375, 382, 382, 402, 402, 409, 409, 413, 413, 439, 439, 439, 439, 449, 449, 454, 454, 468, 468, 490, 490, 499, 499, 523, 523, 526, 526, 566, 566, 616, 616, 621, 621, 651, 651, 685, 685, 720, 720, 815, 815, 826, 826, 845, 845, 880, 880, 906, 906], "q = (0, 1/2, 0)": [88, 88, 100, 100, 110, 110, 130, 130, 133, 133, 160, 160, 171, 171, 194, 194, 206, 206, 211, 211, 214, 214, 225, 225, 229, 229, 240, 240, 243, 243, 255, 255, 261, 261, 265, 265, 268, 268, 275, 275, 278, 278, 299, 299, 299, 299, 314, 314, 314, 314, 338, 338, 340, 340, 347, 347, 364, 364, 381, 381, 381, 381, 390, 390, 409, 409, 411, 411, 418, 418, 429, 429, 439, 439, 446, 446, 463, 463, 487, 487, 530, 530, 537, 537, 544, 544, 556, 556, 611, 611, 647, 647, 654, 654, 664, 664, 725, 725, 758, 758, 807, 807, 863, 863, 882, 882, 900, 900], "q = (1/2, 1/2, 0)": [91, 91, 96, 96, 110, 110, 130, 130, 134, 134, 159, 159, 171, 171, 195, 195, 204, 204, 206, 206, 215, 215, 226, 226, 232, 232, 240, 240, 250, 250, 250, 250, 262, 262, 267, 267, 271, 271, 274, 274, 276, 276, 286, 286, 304, 304, 314, 314, 321, 321, 341, 341, 341, 341, 347, 347, 358, 358, 382, 382, 383, 383, 389, 389, 407, 407, 411, 411, 418, 418, 428, 428, 441, 441, 447, 447, 464, 464, 487, 487, 529, 529, 537, 537, 546, 546, 553, 553, 613, 613, 642, 642, 660, 660, 662, 662, 723, 723, 760, 760, 807, 807, 863, 863, 881, 881, 901, 901], "q = (0, 0, 1/2)": [101, 101, 104, 104, 110, 110, 122, 122, 147, 147, 162, 162, 167, 167, 182, 182, 182, 182, 204, 204, 211, 211, 212, 212, 235, 235, 239, 239, 248, 248, 250, 250, 261, 261, 266, 266, 267, 267, 268, 268, 292, 292, 294, 294, 314, 314, 321, 321, 332, 332, 332, 332, 346, 346, 350, 350, 352, 352, 360, 360, 362, 362, 374, 374, 394, 394, 398, 398, 424, 424, 432, 432, 438, 438, 442, 442, 478, 478, 484, 484, 505, 505, 507, 507, 551, 551, 570, 570, 599, 599, 615, 615, 684, 684, 708, 708, 748, 748, 768, 768, 829, 829, 849, 849, 872, 872, 887, 887], "q = (1/2, 0, 1/2)": [102, 102, 102, 102, 115, 115, 115, 115, 155, 155, 155, 155, 169, 169, 169, 169, 198, 198, 198, 198, 212, 212, 212, 212, 234, 234, 234, 234, 250, 250, 250, 250, 260, 260, 260, 260, 279, 279, 279, 279, 285, 285, 285, 285, 319, 319, 319, 319, 332, 332, 332, 332, 347, 347, 347, 347, 356, 356, 356, 356, 368, 368, 368, 368, 398, 398, 398, 398, 424, 424, 424, 424, 442, 442, 442, 442, 480, 480, 480, 480, 506, 506, 506, 506, 559, 559, 559, 559, 609, 609, 609, 609, 694, 694, 694, 694, 761, 761, 761, 761, 837, 837, 837, 837, 881, 881, 881, 881], "q = (0, 1/2, 1/2)": [128, 128, 128, 128, 131, 131, 131, 131, 152, 152, 152, 152, 167, 167, 167, 167, 200, 200, 200, 200, 216, 216, 216, 216, 242, 242, 242, 242, 247, 247, 247, 247, 264, 264, 264, 264, 273, 273, 273, 273, 291, 291, 291, 291, 314, 314, 314, 314, 339, 339, 339, 339, 351, 351, 351, 351, 369, 369, 369, 369, 380, 380, 380, 380, 399, 399, 399, 399, 428, 428, 428, 428, 438, 438, 438, 438, 475, 475, 475, 475, 481, 481, 481, 481, 570, 570, 570, 570, 596, 596, 596, 596, 712, 712, 712, 712, 744, 744, 744, 744, 832, 832, 832, 832, 879, 879, 879, 879], "q = (1/2, 1/2, 1/2)": [128, 128, 128, 128, 131, 131, 131, 131, 151, 151, 151, 151, 168, 168, 168, 168, 200, 200, 200, 200, 217, 217, 217, 217, 242, 242, 242, 242, 254, 254, 254, 254, 256, 256, 256, 256, 271, 271, 271, 271, 291, 291, 291, 291, 323, 323, 323, 323, 332, 332, 332, 332, 350, 350, 350, 350, 372, 372, 372, 372, 380, 380, 380, 380, 399, 399, 399, 399, 426, 426, 426, 426, 438, 438, 438, 438, 476, 476, 476, 476, 481, 481, 481, 481, 570, 570, 570, 570, 596, 596, 596, 596, 711, 711, 711, 711, 745, 745, 745, 745, 832, 832, 832, 832, 879, 879, 879, 879]}, "dispersion_cm-1": {"(ζ, 0, 0)": {"ζ = 0": [0, 0, 0, 75, 82, 94, 119, 126, 136, 145, 148, 151, 166, 166, 189, 189, 200, "…", 848, 879, 882, 904, 907], "ζ = 1/4*": [22, 26, 40, 63, 72, 104, 111, 127, 129, 148, 148, 149, 166, 166, 190, 196, "…", 848, 879, 881, 905, 907], "ζ = 1/2": [43, 43, 50, 50, 79, 79, 118, 118, 138, 138, 150, 150, 166, 166, 193, 193, 205, 205, 207, 207, 210, 210, 219, 219, 228, 228, 232, 232, 244, 244, "…", 815, 815, 826, 826, 845, 845, 880, 880, 906, 906]}, "(0, ζ, 0)": {"ζ = 0": [0, 0, 0, 75, 82, 94, 119, 126, 144, 145, 148, 151, 166, 166, 189, 189, 200, "…", 848, 879, 881, 904, 907], "ζ = 1/4*": [50, 56, 80, 86, 88, 95, 125, 140, 142, 142, 142, 153, 175, 177, 185, "…", 872, 873, 879, 902, 904], "ζ = 1/2": [88, 88, 100, 100, 110, 110, 130, 130, 133, 133, 160, 160, 171, 171, 194, 194, 206, 206, 211, 211, 214, 214, 225, 225, 229, 229, 240, 240, 243, 243, "…", 758, 758, 807, 807, 863, 863, 882, 882, 900, 900]}, "(0, 0, ζ)": {"ζ = 0": [0, 0, 0, 75, 82, 94, 119, 126, 136, 145, 148, 151, 166, 174, 189, 190, 200, "…", 843, 848, 904, 905, 907], "ζ = 1/4": [65, 70, 91, 91, 100, 111, 117, 139, 141, 154, 160, 162, 167, 167, 168, "…", 851, 860, 875, 895, 910], "ζ = 1/2": [101, 101, 104, 104, 110, 110, 122, 122, 147, 147, 162, 162, 167, 167, 181, 181, 182, 182, 204, 204, 211, 211, 212, 212, 235, 235, 239, 239, 248, 248, "…", 768, 768, 829, 829, 849, 849, 872, 872, 887, 887]}}, "density_of_states": {"bin_width_cm-1": 50, "percent_of_modes": [0, 3, 6, 7, 12, 12, 10, 10, 9, 6, 2, 4, 3, 3, 3, 2, 3, 4, 1]}, "mean_frequency_cm-1": 392, "mean_frequency_by_element_cm-1": {"Mg": 300, "Nb": 253, "O": 454}, "debye_temperature_of_the_mean_frequency_K": 752, "widest_gap_cm-1": 0, "zero_point_energy_meV_per_atom": 72.9, "vibrational_free_energy_meV_per_atom": {"50 K": 73, "100 K": 72, "200 K": 65, "298 K": 51, "600 K": -26, "1000 K": -183}, "vibrational_entropy_J_per_K_mol_atoms": {"50 K": 0.6, "100 K": 3.2, "200 K": 10.2, "298 K": 16.8, "600 K": 31.4, "1000 K": 43.4}, "isochoric_heat_capacity_J_per_K_mol_atoms": {"50 K": 1.7, "100 K": 6.4, "200 K": 14.2, "298 K": 18.4, "600 K": 22.8, "1000 K": 24.1}, "isochoric_specific_heat_at_298_K_J_per_g_K": 0.54, "mean_on_site_force_constant_N_per_m": {"Mg": 142, "Nb": 531, "O": 234}, "rms_displacement_along_one_axis_at_298_K_Å": {"Mg": 0.076, "Nb": 0.061, "O": 0.076}, "rms_displacement_along_one_axis_at_0_K_Å": {"Mg": 0.051, "Nb": 0.032, "O": 0.054}, "rms_displacement_by_axis_at_298_K_Å": {"Mg": {"a": 0.076, "b": 0.079, "c": 0.072}, "Nb": {"a": 0.062, "b": 0.062, "c": 0.059}, "O": {"a": 0.077, "b": 0.077, "c": 0.074}}}, "measured": ["Measured on MgNb2O6 (Pbcn): highest zone-centre phonon 906.8 cm⁻¹ (powder, doped, Raman)."], "structure": {"cell": {"a": 14.218, "b": 5.716, "c": 5.028}, "sites": [["Mg", "4c", 0, 0.1655, 0.25], ["Nb", "8d", 0.1597, 0.3161, 0.748], ["O", "8d", 0.0793, 0.1154, 0.5904], ["O", "8d", 0.0958, 0.3948, 0.0714], ["O", "8d", 0.2444, 0.375, 0.4202]], "relaxed_in": "r²SCAN", "starting_structure": "a measured one from the Crystallography Open Database"}, "ground_state": {"method": "r²SCAN", "program": "dft", "energy_above_hull_meV_per_atom": 0, "magnetic_order": "none"}, "notes_on_the_results": {"notes": ["The optical frequencies at Γ are without the shift of the longitudinal modes, which takes none above the highest.", "The zone's boundary is listed only where a wave doubles the cell. The softest mode there has 63% of its kinetic energy on Nb and 30% on O, and moves the atoms mostly along b.", "The spectrum has no gap wider than 6 cm⁻¹."]}, "run_times": {"this_property": ["r²SCAN single point (36 atoms, 32 k-points): 29 s on 4 vCPUs (AMD EPYC).", "r²SCAN single point, 182 runs: from 11 s (36 atoms, 32 k-points) to 2.5 min (144 atoms, 2×2×2 k-mesh) on 16 vCPUs, summing to 2.0 h.", "r²SCAN DFPT permittivity and Born charges with their ground state (36 atoms, 24 k-points, further k-points of its own for the field's response): 18 s on 16 vCPUs (AMD EPYC).", "phonopy, phonon spectrum and thermal properties from given force constants (36 atoms): 6 s on 4 vCPUs (AMD EPYC).", "phonopy, phonon density of states from given force constants (36 atoms): 3 s on 4 vCPUs (AMD EPYC).", "phonopy, phonon dispersion from given force constants (36 atoms): 2 s on 4 vCPUs (AMD EPYC).", "Together these used 32 vCPU-hours."]}}